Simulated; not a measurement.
{"formula": "Zn2Co3O8", "space_group": "P6_3mc", "property": "orbital make-up of the electronic states", "method": {"name": "r²SCAN+U (U = 2.3 eV on Co), with Löwdin's projections of the states", "program": "our DFT code", "known_error": "In our tests on eleven compounds of Cr to Ni, VASP's U, which acts on other orbitals than our DFT code's, gave the d states 1 to 9 points more of the valence edge, in one made the lowest empty state another band's, and moved the d states' centre up by up to 0.4 eV and the anion's p down by up to 0.6 in the five where those were compared, while another choice of orbitals often changes a share by 10 to 60% of itself."}, "notes": ["Our DFT code projects the states on free atoms' orbitals, made orthogonal by Löwdin's method, and our own script averages over energy, so counts and shares are approximate.", "A shell's centre is the mean energy of the middle 80% of its filled states, over all its element's atoms, and its marks are the means around their 10% and 90% points. Its count includes its share of the bonds, so a formally empty shell has one too.", "What a shell has below the lowest energy that is counted, as in the 2s bands of N, O and F, is left out, so its count can be short.", "In our tests against measurement (in arXiv:1505.05245 and arXiv:2007.11150), r²SCAN put the d states of Zn and Cd 1.6 to 3.2 eV too high.", "Energies are from the valence-band top, and states are counted down to −12 eV, or −17 for Zn 3d. A shell may have gaps between its marks, so its centre is a mean and needn't be a level. Weight in a distant band can pull a mark far out, and the centre too.", "The U lowers the filled states of the shell that it acts on and raises the empty ones, so these figures depend on its size.", "The shares of the highest filled and the lowest empty state are means over any states that are degenerate with them. Those within 0.3 eV can differ, since a flatter band nearby can outweigh that state.", "The rest of the states lies in shells that aren't named, such as most elements' outer s, or in no orbital, as between the atoms. Most metals' empty p shells aren't projected on, so their neighbours' counts and shares take in part of that weight.", "The remaining notes are on the crystal's structure and ground state.", "In our tests on oxides, the gap in r²SCAN with a U missed measured ones by 0.5 eV on average, and was about as often too wide as too narrow.", "r²SCAN+U can choose the wrong magnetic order, or give one to a crystal that really has none."], "caution": "The crystal's structure or ground state is in some doubt; see the notes after the results.", "structure": {"cell": {"a": 5.644, "c": 9.217}, "sites": [["Zn", "2b", "1/3", "2/3", 0], ["Zn", "2b", "1/3", "2/3", 0.3957], ["Co", "6c", 0.1639, 0.8361, 0.6812], ["O", "2a", 0, 0, 0.0746], ["O", "2b", "1/3", "2/3", 0.7886], ["O", "6c", 0.1569, 0.8431, 0.2805], ["O", "6c", 0.4815, 0.5185, 0.5659]], "relaxed_in": "r²SCAN+U (U = 2.3 eV on Co)", "starting_structure": "a calculated one from the Materials Project"}, "values": {"filled_shells": {"Zn 3d": {"electrons_per_atom": 9.9, "centre_eV": -4.39, "lower_mark_eV": -5.7, "upper_mark_eV": -2.2}, "Co 3d": {"electrons_per_atom": 6.9, "centre_eV": -3.23, "lower_mark_eV": -5.9, "upper_mark_eV": -0.9}, "O 2p": {"electrons_per_atom": 5.0, "centre_eV": -3.18, "lower_mark_eV": -6.0, "upper_mark_eV": -0.5}}, "shares_within_0.3_eV_of_the_valence_band_top_percent": {"O 2p": 77, "Zn 3d": 11, "Co 3d": 10, "the rest": 2}, "shares_within_0.3_eV_of_the_conduction_band_bottom_percent": {"Co 3d": 69, "O 2p": 28, "Zn 3d": 1, "the rest": 2}, "shares_of_the_highest_filled_state_percent": {"O 2p": 79, "Zn 3d": 12, "Co 3d": 7, "the rest": 1}, "shares_of_the_lowest_empty_state_percent": {"Co 3d": 73, "O 2p": 24, "Zn 3d": 1, "the rest": 2}}, "ground_state": {"method": "r²SCAN+U", "program": "our DFT code", "energy_above_hull_meV_per_atom": 112, "magnetic_order": "antiferromagnetic"}, "notes_on_the_results": {"notes": ["The remaining notes are on the crystal's structure and ground state.", "The crystal's relaxation began in space group P1 with 26 atoms in the primitive cell, and ended within 0.03 Å of the higher symmetry of space group P6_3mc.", "Learned potentials relaxed some other structures of this formula and put them higher, and DFT didn't calculate them, so one may still be lower.", "The electrons with a U may settle in several states, and this is the lowest that a search found in this cell."]}, "run_times": {"this_property": ["Our DFT code, r²SCAN+U single point with density of states (52 atoms, 45 k-points, 360-point k-mesh for the density of states, spin-polarised): 45 min on 16 vCPUs (Intel Xeon)."]}}